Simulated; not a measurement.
{"formula": "GaAlSb2", "space_group": "R3m", "property": "infrared spectrum", "method": {"name": "r²SCAN+rVV10, from the harmonic vibrations at Γ and the Born charges, with the response to a field in r²SCAN", "program": "dft", "known_error": "In our tests of r²SCAN on 200 measured infrared and Raman lines of 41 crystals, half of the frequencies were within 1.6% and nine in ten within 7%, soft ones worst, but no intensity was compared with a measurement."}, "notes": ["By symmetry, the optical modes are 3A1 + 3E, seen in both Raman and infrared spectra.", "The lines are at their harmonic, transverse frequencies. Stability away from Γ wasn't calculated. Intensities are areas, averaged over directions and for a mole of the formula as it's written. A relative one has the largest as 100. Brackets give the direction of the field that is absorbed. Only the main shares of the kinetic energy are given. A line with no motion named may still stretch bonds.", "The values leave out spin–orbit coupling.", "The remaining notes are on the crystal's structure and ground state.", "Without spin–orbit coupling, a narrow gap in r²SCAN+rVV10 of a compound of Sb, Te, Hg or Tl can be too wide as well as too narrow.", "With spin–orbit coupling a gap in r²SCAN+rVV10 is usually too narrow, so it needn't be nearer the real one than the gap without."], "structure": {"cell": {"a": 4.337, "c": 21.236}, "sites": [["Ga", "3a", 0, 0, 0], ["Al", "3a", 0, 0, 0.4997], ["Sb", "3a", 0, 0, 0.1246], ["Sb", "3a", 0, 0, 0.6253]], "relaxed_in": "r²SCAN+rVV10", "starting_structure": "a calculated one from the Materials Project"}, "values": {"infrared_active_lines": 6, "strongest_line_cm-1": 320, "its_intensity_km_per_mol": 275, "total_intensity_km_per_mol": 621, "highest_polar_longitudinal_frequency_cm-1": 332, "lines": [{"frequency_cm-1": 48, "symmetry": "E (⊥ c)", "relative_intensity": 0, "raman_active": true, "kinetic_energy": "Sb 73%, Ga 17%"}, {"frequency_cm-1": 155, "symmetry": "A1 (∥ c)", "relative_intensity": 0, "raman_active": true, "kinetic_energy": "Sb 97%"}, {"frequency_cm-1": 213, "symmetry": "A1 (∥ c)", "relative_intensity": 24, "raman_active": true, "kinetic_energy": "Ga 78%, Sb 21%", "motion": "stretches Ga–Sb"}, {"frequency_cm-1": 217, "symmetry": "E (⊥ c)", "relative_intensity": 46, "raman_active": true, "kinetic_energy": "Ga 63%, Sb 37%", "motion": "stretches Ga–Sb"}, {"frequency_cm-1": 320, "symmetry": "E (⊥ c)", "relative_intensity": 100, "raman_active": true, "kinetic_energy": "Al 82%, Sb 18%", "motion": "stretches Al–Sb"}, {"frequency_cm-1": 324, "symmetry": "A1 (∥ c)", "relative_intensity": 55, "raman_active": true, "kinetic_energy": "Al 90%", "motion": "stretches Al–Sb"}]}, "ground_state": {"method": "r²SCAN+rVV10", "program": "dft", "energy_above_hull_meV_per_atom": 3, "magnetic_order": "none"}, "notes_on_the_results": {"notes": ["The Born charges, as means over directions and each element's atoms, are 1.84 for Ga, 1.73 for Al and −1.79 for Sb."]}, "run_times": {"this_property": ["r²SCAN+rVV10 finite-difference Γ-point phonons with their ground state (4 atoms, 392 k-points): 56 s on 16 vCPUs (AMD EPYC).", "r²SCAN DFPT permittivity and Born charges with their ground state (4 atoms, 392 k-points, 1,728-point k-mesh for the field's response in a reduced basis): 95 s on 16 vCPUs (AMD EPYC).", "Together these used 40 vCPU-minutes."]}}